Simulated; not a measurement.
{"material": "amorphous In₅₉Sn₃₁Al₁₀ oxide", "family": "amorphous oxide semiconductors", "design": {"base": "In", "second": "Sn", "second_percent": 31, "third": "Al", "third_percent": 10, "fourth": null, "fourth_percent": 0}, "nominal_atomic_percent": {"Al": 3.77, "In": 22.22, "O": 62.34, "Sn": 11.68}, "method": "One cell of this glass, which learned potentials quenched from the melt and DFT then relaxed. One cell's values scatter about the glass's. Springs kept the hot anions from pairing. So fast a quench leaves more disorder than a real glass has, and the composition may really crystallise or unmix. VASP then calculated the cells in r²SCAN+rVV10 at one k-point, without spin. A cell counts as relaxed if no force is over 0.15 eV/Å. A learned potential proposes how the ions follow a strain or a field, and directions in which it slides are pinned. That can leave one cell's modulus a fifth too high. The moduli are Voigt's averages, an upper bound. Neighbours are counted within 1.32 times the cation's usual distance to its three nearest anions, and their means are over the cations. The mean bond length averages each kind of bond's median. The formation energy is from the elements' crystals and molecules, whose runs had their own cutoff and k-meshes, with no correction. The electrons' responses are plain r²SCAN's. ε∞ is from our DFT code, by perturbation theory on a 3×3×3 mesh, with the cells as VASP had relaxed them. The ions' part of κ is VASP's, with Born charges from a finite field at one k-point. The spectrum is VASP's, of independent electrons on a 3×3×3 mesh, with the empty bands raised by HSE06's shift. Tauc's line is fitted where α is 30,000 to 200,000 per cm, and no gap is given where it ends well below the cells' lowest transitions. The index is at 633 nm, from our DFT code's ε∞, with that spectrum's dispersion.", "check_against_measurements": {"summary": "Against measurements on dense films and bulk glasses of oxides and oxynitrides, this method's mean error, and its root-mean-square error in a change, were: density 1% low and 5% (45 cases); Young's modulus 18% low and 21% (29 cases); index 1% high and 3% (34 cases); dielectric constant κ 3% low and 37% (76 cases); Tauc gap 13% low and 23% (31 cases, and 1 with no value). Over amorphous materials of all sorts, they were 1% high and 2% for 50 bond lengths, and 1% high and 13% for 53 coordination numbers. No formation energy or thermal conductivity was compared. Those cases had ε∞ from VASP's finite field at one k-point, so the index and κ with our DFT code's ε∞ haven't been compared with measurements.", "properties": {"density": {"bar": "met", "least_change_taken_as_resolved": "12%"}, "Young's modulus": {"bar": "missed, with an error in a change of 21% (23% among films), against a bar of 11% and 64% for predicting no change", "least_change_taken_as_resolved": "26%"}, "refractive index": {"bar": "missed, with an error in a change of 4.1% among films, against a bar of 3.5% and 19% for predicting no change", "least_change_taken_as_resolved": "7%"}, "dielectric constant κ": {"bar": "missed, with an error in a change of 37% (45% among films), against a bar of 15% and 90% for predicting no change", "least_change_taken_as_resolved": "57%"}, "mean bond length": {"bar": "missed, with an error in a change of 2.7% among films, against a bar of 2% and 22% for predicting no change", "least_change_taken_as_resolved": "4%"}, "mean coordination number": {"bar": "missed, with an error in a change of 13% (15% among films), against a bar of 10% and 69% for predicting no change", "least_change_taken_as_resolved": "17%"}}}, "atoms_in_the_cell": {"Al": 4, "In": 22, "O": 63, "Sn": 12}, "density_g_per_cm3": 6.405, "youngs_modulus_gpa": 92.06, "mean_coordination": 5.553, "mean_bond_length_angstrom": 2.104, "formation_energy_ev_per_atom": -1.896, "static_dielectric_constant": 15.779, "refractive_index": 2.12, "bulk_modulus_gpa": 92.29, "shear_modulus_gpa": 34.512, "electronic_dielectric_constant": 4.24, "hse06_gap_between_levels_at_gamma_ev": 2.126, "failures": [], "structure_from_the_learned_potential": {"cubic_cell_side_angstrom": 10.957, "positions_angstrom": {"Al": [[5.46, 9.446, 2.735], [0.84, 7.831, 0.237], [5.21, 1.836, 4.871], [10.754, 3.002, 5.622]], "In": [[6.889, 7.436, 0.512], [4.632, 8.021, 8.686], [0.754, 1.86, 10.152], [7.852, 4.823, 6.018], [2.695, 10.064, 10.78], [7.943, 8.305, 4.894], [10.091, 2.168, 2.435], [2.859, 4.776, 9.319], [6.115, 1.859, 1.785], [6.193, 10.239, 0.041], [9.353, 10.24, 10.546], [1.184, 4.909, 1.681], [2.788, 1.382, 7.482], [2.442, 3.443, 4.645], [10.593, 5.375, 7.82], [6.563, 5.079, 9.472], [4.997, 6.378, 4.349], [9.617, 5.054, 10.751], [8.72, 2.634, 8.728], [6.398, 10.863, 7.56], [10.55, 6.213, 4.343], [1.185, 0.205, 4.845]], "O": [[3.284, 7.75, 5.025], [6.005, 5.128, 2.835], [2.392, 8.481, 7.322], [5.979, 8.41, 4.159], [8.223, 6.032, 1.086], [1.009, 2.874, 1.081], [8.785, 10.182, 4.174], [2.806, 5.243, 0.301], [10.592, 3.707, 9.354], [8.077, 1.272, 7.193], [1.123, 6.566, 3.02], [4.787, 1.104, 8.24], [0.357, 6.164, 0.171], [10.923, 10.412, 6.403], [0.46, 4.204, 4.523], [8.478, 6.948, 6.441], [5.356, 8.564, 1.257], [0.388, 6.726, 6.206], [6.275, 3.199, 5.297], [6.306, 10.838, 2.191], [0.871, 9.48, 3.582], [9.953, 9.085, 8.755], [7.382, 9.841, 9.157], [4.776, 3.913, 8.775], [4.011, 0.936, 0.573], [3.915, 2.544, 5.994], [2.955, 3.901, 2.591], [1.64, 5.028, 7.718], [5.967, 5.844, 6.062], [9.721, 0.309, 1.691], [7.061, 4.02, 7.742], [7.959, 3.81, 10.315], [9.996, 1.659, 4.719], [6.491, 1.316, 10.57], [9.827, 1.09, 9.71], [9.966, 4.233, 1.923], [6.671, 7.24, 9.122], [4.499, 1.868, 3.255], [10.524, 8.869, 0.803], [3.847, 6.632, 2.68], [1.483, 8.566, 9.747], [7.872, 2.689, 2.508], [2.865, 10.832, 5.968], [1.493, 0.46, 0.756], [5.656, 0.229, 5.443], [1.561, 1.711, 3.501], [8.683, 5.231, 4.223], [5.05, 3.344, 0.648], [7.968, 9.197, 0.721], [3.807, 9.702, 3.4], [9.355, 7.744, 3.444], [3.474, 5.101, 5.551], [2.669, 2.592, 9.404], [1.647, 0.177, 8.819], [5.314, 9.039, 7.027], [4.475, 9.65, 9.85], [1.241, 2.193, 6.223], [9.194, 6.325, 8.988], [8.005, 9.55, 6.616], [5.44, 5.997, 10.954], [3.872, 6.268, 8.057], [9.647, 3.809, 6.728], [2.266, 8.4, 1.145]], "Sn": [[8.287, 8.082, 8.164], [9.976, 9.497, 2.616], [4.308, 9.589, 5.427], [4.713, 2.117, 9.97], [2.689, 1.824, 1.854], [4.418, 5.09, 1.478], [0.835, 9.458, 8.049], [7.961, 4.658, 2.482], [2.439, 8.116, 3.073], [5.103, 4.118, 6.722], [2.403, 6.6, 6.598], [9.108, 0.183, 5.89]]}}, "structure_relaxed_by_dft": {"cubic_cell_side_angstrom": 10.951, "positions_angstrom": {"Al": [[5.455, 9.451, 2.745], [0.858, 7.819, 0.212], [5.208, 1.835, 4.884], [10.745, 2.996, 5.617]], "In": [[6.888, 7.449, 0.518], [4.65, 8.003, 8.713], [0.746, 1.858, 10.148], [7.85, 4.813, 6.024], [2.702, 10.055, 10.764], [7.937, 8.287, 4.892], [10.081, 2.165, 2.442], [2.847, 4.781, 9.321], [6.109, 1.878, 1.794], [6.195, 10.257, 0.065], [9.339, 10.231, 10.525], [1.187, 4.905, 1.685], [2.78, 1.388, 7.477], [2.447, 3.438, 4.638], [10.589, 5.366, 7.807], [6.552, 5.063, 9.5], [5.0, 6.375, 4.344], [9.618, 5.06, 10.743], [8.695, 2.619, 8.749], [6.39, 10.842, 7.584], [10.534, 6.205, 4.331], [1.163, 0.174, 4.825]], "O": [[3.289, 7.742, 5.018], [6.009, 5.125, 2.825], [2.382, 8.49, 7.271], [5.975, 8.408, 4.157], [8.211, 6.034, 1.076], [1.005, 2.872, 1.081], [8.776, 10.165, 4.165], [2.802, 5.244, 0.306], [10.581, 3.701, 9.347], [8.068, 1.26, 7.206], [1.119, 6.563, 3.015], [4.788, 1.117, 8.227], [0.371, 6.155, 0.157], [10.895, 10.407, 6.399], [0.458, 4.198, 4.512], [8.492, 6.928, 6.436], [5.351, 8.578, 1.255], [0.387, 6.72, 6.191], [6.276, 3.199, 5.305], [6.301, 10.851, 2.206], [0.846, 9.452, 3.559], [9.959, 9.068, 8.745], [7.393, 9.817, 9.186], [4.766, 3.919, 8.778], [4.026, 0.942, 0.575], [3.915, 2.55, 6.0], [2.964, 3.896, 2.586], [1.644, 5.026, 7.709], [5.972, 5.848, 6.061], [9.722, 0.316, 1.678], [7.061, 4.013, 7.761], [7.958, 3.806, 10.343], [9.98, 1.657, 4.713], [6.506, 1.335, 10.544], [9.819, 1.086, 9.696], [9.964, 4.241, 1.923], [6.682, 7.225, 9.118], [4.497, 1.873, 3.267], [10.544, 8.871, 0.768], [3.845, 6.633, 2.677], [1.516, 8.54, 9.714], [7.877, 2.684, 2.511], [2.851, 10.84, 5.955], [1.505, 0.46, 0.753], [5.648, 0.225, 5.457], [1.565, 1.697, 3.503], [8.659, 5.232, 4.218], [5.061, 3.362, 0.637], [7.987, 9.199, 0.785], [3.797, 9.701, 3.404], [9.326, 7.72, 3.415], [3.472, 5.1, 5.542], [2.669, 2.586, 9.408], [1.634, 0.178, 8.81], [5.3, 9.03, 7.04], [4.49, 9.668, 9.834], [1.237, 2.199, 6.226], [9.207, 6.331, 8.99], [7.994, 9.53, 6.621], [5.417, 6.027, 10.944], [3.865, 6.272, 8.051], [9.639, 3.806, 6.719], [2.28, 8.389, 1.13]], "Sn": [[8.296, 8.062, 8.16], [9.929, 9.473, 2.573], [4.288, 9.582, 5.442], [4.711, 2.123, 9.961], [2.682, 1.822, 1.852], [4.417, 5.101, 1.476], [0.839, 9.448, 8.032], [7.962, 4.656, 2.472], [2.434, 8.11, 3.063], [5.095, 4.127, 6.726], [2.402, 6.599, 6.583], [9.079, 0.177, 5.879]]}}, "run_times": ["r²SCAN response to a field in our DFT code, 4 runs (98 to 101 atoms): 29 to 31 s each on one H100."]}